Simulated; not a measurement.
{"formula": "TiSb2", "space_group": "C2/m", "property": "relaxed structure and formation energy", "method": {"name": "r²SCAN", "program": "dft", "known_error": "On compounds other than oxides and halides in our tests, it missed measured formation enthalpies by 0.06 eV per atom and volumes by 1.6% on average. Its competing phases and elements may have used any of our builds. Put on one zero, their energies agreed within 0.13 meV per atom in nine of ten, but about one magnetic run in fifty ended in another state."}, "notes": ["A learned potential took the relaxation's first steps, and DFT finished it. No distortion of lower symmetry was looked for, except any that an order of spins or orbitals brings, so the crystal may be unstable against one.", "The values with spin–orbit coupling rest on a further run, with no atom moved. All the others leave it out.", "The hull is built from a list of measured and predicted phases of these elements, in the same method. Most of those were relaxed by a learned potential and then loosely by DFT, which in a few left the potential's cell as it was.", "In our tests the cohesive energies of 22 transition metals missed by 0.4 eV per atom on average, and a compound carries its elements' errors in proportion.", "The states at the Fermi level are averaged over about 0.1 eV.", "A label such as Sb1 counts that element's sites, in the structure's order.", "The formation energy is relative to ω-Ti (lower in r²SCAN than its usual form) and rhombohedral Sb."], "values": {"formation_energy_eV_per_atom": -0.353, "energy_above_hull_meV_per_atom": 64, "cohesive_energy_eV_per_atom": 3.61, "band_gap_eV": 0.0, "states_at_fermi_level_per_eV_per_atom": 0.73, "unenhanced_sommerfeld_coefficient_mJ_per_K2_per_mol_of_atoms": 1.71, "density_g_per_cm3": 7.06, "volume_Å3_per_atom": 22.86, "magnetic_order": "none", "formation_energy_with_spin_orbit_eV_per_atom": -0.352, "band_gap_with_spin_orbit_eV": 0.0, "states_at_fermi_level_with_spin_orbit_per_eV_per_atom": 0.73, "dimensions_of_bonding": 3, "is_polar": false, "nearest_neighbours_Å": {"Ti–Sb": 2.85}, "neighbours": {"Ti": "8 Sb at 2.85 to 2.97 Å and 1 Ti at 3.09 Å", "Sb1": "3 Ti (2 at 2.85 and 1 at 2.97 Å) and 3 Sb (1 at 2.91 and 2 at 2.97 Å)", "Sb2": "5 Ti (4 at 2.91 and 1 at 2.93 Å) and 3 Sb (2 at 3.27 and 1 at 3.28 Å)"}, "lowest_mixture_of_other_formulas": [{"formula": "TiSb", "space_group": "P6_3/mmc", "share_of_atoms": 0.667, "formation_energy_eV_per_atom": -0.567, "structure_is_from": "the Materials Project"}, {"formula": "Sb", "share_of_atoms": 0.333}], "energy_above_that_mixture_meV_per_atom": 25}, "measured": ["Measured on TiSb2 (I4/mcm): volume 21.42 Å³/atom (293 K, diffraction).", "Measured on TiSb2 (I4/mcm): volume 21.51 Å³/atom (293 K, diffraction)."], "structure": {"cell": {"a": 10.118, "b": 3.69, "c": 8.374, "beta": 118.66}, "sites": [["Ti", "4i", 0.1465, 0, 0.1845], ["Sb", "4i", 0.1583, 0, 0.5457], ["Sb", "4i", 0.4006, 0, 0.1076]], "relaxed_in": "r²SCAN", "before_relaxation": {"source": "a calculated one from the Alexandria database", "space_group": "C2/m", "cell": {"a": 10.224, "b": 3.678, "c": 8.38, "beta": 119.08}, "sites": [["Ti", "4i", 0.1469, 0, 0.1841], ["Sb", "4i", 0.1566, 0, 0.5452], ["Sb", "4i", 0.403, 0, 0.1129]]}}, "notes_on_the_results": {"notes": ["The crystal lies 64 meV per atom above another structure of this formula, a measured one (COD 8100156) in space group I4/mcm. That structure has a formation energy of −0.417 eV per atom and 21.7 Å³ per atom, and is listed with 6 atoms in its primitive cell. On its own mesh of k-points, that structure's gap is zero in r²SCAN.", "No lower state came from starting with parallel or opposed spins."]}, "run_times": {"relaxation_and_ground_state": ["The learned potential PET-MAD, first guess at the structure, which DFT may not use (6 atoms): 10 s on 4 vCPUs (AMD EPYC).", "r²SCAN single point, 9 runs (6 atoms): from 13 s (240 k-points, light settings) to 36 s (756 k-points) on 4 vCPUs (Intel Xeon), summing to 3.4 min.", "r²SCAN single point, 4 runs (12 atoms, 120 k-points, spin-polarised, light settings): 12 to 22 s each on 16 vCPUs (Intel Xeon), summing to 63 s.", "r²SCAN relaxation (6 atoms, 300 k-points, 7 steps): 23 s on 16 vCPUs (Intel Xeon).", "r²SCAN single point with band energies (6 atoms, 384 k-points, bands at 429 k-points): 12 s on 16 vCPUs (Intel Xeon).", "r²SCAN single point with density of states (6 atoms, 144 k-points, 1,152-point k-mesh for the density of states): 8 s on 16 vCPUs (Intel Xeon).", "r²SCAN+SOC single point with density of states (6 atoms, 144 k-points, 1,152-point k-mesh for the density of states): 32 s on 16 vCPUs (Intel Xeon).", "Together these used 51 vCPU-minutes."]}}